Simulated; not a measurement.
{"formula": "BaSr3Ti4O12", "space_group": "P4/mmm", "property": "spin–orbit splittings at the band edges", "method": {"name": "r²SCAN with spin–orbit coupling", "program": "dft", "known_error": "In our tests on 11 semiconductors with no atom heavier than tellurium, r²SCAN's split-off energies were typically 5% under the measured ones (in Carrier and Wei, arXiv:cond-mat/0403409), while its gaps are usually too narrow, and its spin splittings have had only one test against measurement (Sakano et al., arXiv:1205.3005)."}, "notes": ["The bands, and so the gap, were made self-consistent with spin–orbit coupling, with no atom moved.", "The crystal has an inversion, which with time reversal keeps every level twofold, so no band's spins are split.", "The remaining notes are on the crystal's structure and ground state.", "The gap in r²SCAN is typically 20 to 30% too narrow, by our tests."], "values": {"r²SCAN_gap_without_the_coupling_eV": 2.22, "r²SCAN_gap_with_the_coupling_eV": 2.21, "valence_top_at": "M", "conduction_bottom_at": "Γ", "valence_spin_splitting_meV": 0, "valence_spin_splitting_coefficient_α_eV_Å": 0, "conduction_spin_splitting_meV": 0, "conduction_spin_splitting_coefficient_α_eV_Å": 0}, "measured": ["Measured on Ba0.25Sr0.75TiO3 (alloy, Pm-3m): band gap 3.4 eV (film, UV-vis spectrophotometry)."], "structure": {"cell": {"a": 3.929, "c": 15.716}, "sites": [["Ba", "1a", 0, 0, 0], ["Sr", "1b", 0, 0, 0.5], ["Sr", "2g", 0, 0, 0.2524], ["Ti", "2h", 0.5, 0.5, 0.1288], ["Ti", "2h", 0.5, 0.5, 0.3762], ["O", "1c", 0.5, 0.5, 0], ["O", "1d", 0.5, 0.5, 0.5], ["O", "2h", 0.5, 0.5, 0.2522], ["O", "4i", 0, 0.5, 0.1305], ["O", "4i", 0, 0.5, 0.3762]], "relaxed_in": "r²SCAN", "starting_structure": "a calculated one from the Materials Project"}, "ground_state": {"method": "r²SCAN", "program": "dft", "energy_above_hull_meV_per_atom": 4, "magnetic_order": "none"}, "notes_on_the_results": {"notes": ["Without the coupling, neither edge is a threefold level that lies clear of the other bands, so no split-off energy is given."]}, "run_times": {"this_property": ["r²SCAN+SOC single point with band energies (20 atoms, 32 k-points, with a search for the band edges over many further k-points): 15 s on 16 vCPUs (AMD EPYC)."]}}